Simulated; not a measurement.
{"formula": "Cs3NaMg2Pb2", "space_group": "Pm", "property": "effective masses", "method": {"name": "r²SCAN without spin–orbit coupling or phonons, as the bare bands' conductivity masses, averaged over each edge's carriers at 300 K", "program": "The DFT code and BoltzTraP2 26.3.1", "known_error": "In our tests against HSE06 with spin–orbit coupling, r²SCAN's mean masses were 8% off for the electrons of 12 semiconductors and 13% off for the holes of nine, which were mostly too light."}, "notes": ["A carrier's mass is the harmonic mean over directions.", "The distance to the next band is the least at one k-point, among the states within 0.1 eV of the edge.", "Spin–orbit coupling on its heavy atoms can change the masses markedly.", "Coordinates of k are in the reciprocal axes of the conventional cell.", "The remaining notes are on the crystal's structure and ground state.", "The ground state's two gaps alone don't show whether spin–orbit coupling has inverted the bands.", "Without spin–orbit coupling, the gap in r²SCAN of a compound of Pb, Bi or Po can be far wider than the real one, as it is in PbTe and Bi₂Te₃.", "With spin–orbit coupling a gap in r²SCAN is usually too narrow, unless the bands are inverted, so it needn't be nearer the real one than the gap without."], "caution": "Some of these results are doubtful; see the notes after them.", "structure": {"cell": {"a": 7.712, "b": 6.623, "c": 7.384, "beta": 101.83}, "sites": [["Cs", "1a", 0, 0, 0], ["Cs", "1a", 0.3499, 0, 0.6736], ["Cs", "1b", 0.0751, 0.5, 0.4078], ["Na", "1b", 0.662, 0.5, 0.6955], ["Mg", "2c", 0.5614, 0.2474, 0.2196], ["Pb", "1a", 0.7943, 0, 0.4751], ["Pb", "1b", 0.3478, 0.5, 0.956]], "relaxed_in": "r²SCAN", "starting_structure": "a calculated one from the Open Quantum Materials Database"}, "values": {"electron_mass_mₑ": 0.21, "electron_masses_by_direction_mₑ": {"along b": 0.16, "along a": 0.21, "normal to the ab plane": 0.33}, "electron_density_of_states_mass_mₑ": 0.2, "effective_density_of_conduction_states_at_300_K_per_cm3": 2.2e+18, "conduction_bottom_at": "Γ", "distance_to_the_next_conduction_band_eV": 0.17, "hole_mass_mₑ": 1.7, "hole_masses_by_direction_mₑ": {"at 19° from [10−1]": 0.87, "along b": 2.8, "at 17° from [101]": 4.5}, "hole_density_of_states_mass_mₑ": 3.5, "effective_density_of_valence_states_at_300_K_per_cm3": 1.6e+20, "valence_top_at": "zone-boundary point k = (0.5, 0, −0.5)", "distance_to_the_next_valence_band_eV": 0.15}, "ground_state": {"method": "r²SCAN", "program": "dft", "energy_above_hull_meV_per_atom": 46, "magnetic_order": "none"}, "notes_on_the_results": {"notes": ["Spin–orbit coupling may invert these bands, which would make these masses false."]}, "run_times": {"this_property": ["r²SCAN single point with band energies (8 atoms, 60 k-points, bands at 53 k-points): 46 s on 4 vCPUs (Intel Xeon).", "r²SCAN single point with band energies, 5 runs (8 atoms, 60 k-points): from 19 s (bands at 91 k-points) to 30 s (bands at 320 k-points) on 16 vCPUs (Intel Xeon), summing to 2.1 min.", "BoltzTraP2, band interpolation and Boltzmann transport (8 atoms, 5 bands, 657 irreducible k-points): 17 s on 4 vCPUs (AMD EPYC).", "Together these used 38 vCPU-minutes."]}}